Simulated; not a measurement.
{"step": "SiCl2CH3* → SiClCH3* + Cl*", "face": "C49-TiSi₂(021)", "about": "Part of a network of reactions for the thermal atomic layer deposition of TiSi2 on itself. The slab was cut from the crystal at rev-vdW-DF2's lattice (a = 3.537, b = 13.585, c = 3.572 Å), and is 8.6 Å thick, with its lowest 56% of atoms held and Si outermost. In rev-vdW-DF2 it had the lowest surface energy, by only 0.1%, of 34 endings of 9 low-index faces that aren't polar, each in its smallest cell, at chemical potentials midway between those of the film's equilibria with its two neighbouring solids. In rev-vdW-DF2's tests of this slab with Cl, CO and an adatom, a finer k-mesh than the energies' moved an energy of adsorption by up to 0.010 eV (0.7%), a wider cell (where the site was the same) by 0.01 eV (0.8%), and more held layers by 0.04 eV (3.3%), where the percentages are of those energies' mean size. By rev-vdW-DF2's static energies this ending would take up more Si even at the film's Si-poor limit, so a lone fragment here binds to a face that would probably be partly covered. The solid TiSi2 of a cycle's reactions is the usual form, against which this one's static energy is -0.015 eV an atom in rev-vdW-DF2. The film is taken to be this form of the crystal, though it may grow in another, or be amorphous.", "method": "Plane-wave PAW DFT in our DFT code. rev-vdW-DF2 made the structures and vibrations, from starts that learned potentials proposed, and r²SCAN+rVV10, optB88-vdW and RPBE are single points on those structures. optB88-vdW is close kin to rev-vdW-DF2, so their agreement shows little, and RPBE has no dispersion, so it binds large fragments too weakly. A star marks what is adsorbed. Each fragment is alone in its cell on a clean face, where a film that grows is crowded and rough. Energies are electronic, with no zero-point energy unless they say so. The slab is Ti30Si60, with its lowest 50 atoms held, in a cell of 1.36 nm² by 25 Å, with a dipole correction. Its k-mesh is 2×2 shifted for structures and 3×3 for energies, which are extrapolated from a Gaussian smearing of 0.2 eV. Each energy had a search for lower electronic states. rev-vdW-DF2's also tested for a magnet, and the other methods have spin only where it found one. Wavenumbers are with the slab held still, so by the reduced mass the stretch of a bond to one of its atoms is too low, by up to about half where that atom is much the lighter. Reactants and products are each at their lowest found, and apart, from runs that aren't among those timed here. Atoms count as bonded within 1.22 times the sum of their covalent radii plus 0.1 Å, and hollows of different stacking aren't told apart.", "search": "The learned potential PET-MAD began 18 scans and 40 guesses with the bonds half made, and refined the lowest, which it also tried at 24 other places. Another learned potential climbed from 32 copies of the lowest tops. DFT tried 4 of the lowest paths, and a lower one may exist. Moves between sites and conformers are taken to be faster than the step. One calculator jumped between all these structures, which is the likely cause of any warning on its trajectory's energy.", "known_errors": ["Against 15 barriers of small molecules on Ru, Rh, Ir and NiAl, derived from measurements (three are those of functionals that match molecular beams, one of them RPBE), the mean absolute error was 0.41 eV (46% of the mean size) in rev-vdW-DF2, 0.50 (55%) in r²SCAN+rVV10, 0.35 (39%) in optB88-vdW and 0.16 (18%) in RPBE. On average rev-vdW-DF2 put the 7 from the gas 0.56 eV (77%) too low, the 5 splittings on the surface 0.29 eV (31%) too low and the 3 recombinations 0.28 eV (22%) too high. In rev-vdW-DF2, 29 differences between them of over 0.2 eV (0.87 on average) were 58% off, and 86% had the right sign. So rev-vdW-DF2 missed our pass mark (0.2 eV and 25%, with differences under 50% off and 85% right in sign). RPBE met it. Trends between faces are barely tested. No measured case had a halogen, a precursor or a large ligand, or was on Mo or a silicide.", "A random 162 steps were searched again on PET-MAD alone, about three times as hard and from another seed. In rev-vdW-DF2 its top was over 0.1 eV lower (about 14% of a typical barrier) in 24, and that much higher in 11. Only 10 of the lower ones were converged saddles that lead to the products, and those were at most 0.5 eV lower.", "As a test of the program alone, VASP made r²SCAN+rVV10 single points on the same structures for 1099 steps of smaller fragments without spin. Its barriers differed from our DFT code's by a mean 0.004 eV (0.6% of their mean size), and by at most 0.03."], "outcome": "The top is a saddle that was converged on DFT's forces, with a negative curvature along its mode. DFT relaxations from its two sides gave the structures before and after it. Those could stop at 0.05 eV/Å, so either may be a shelf and no true minimum. The saddle's mode hardly changes the reacting Si–Cl distance, so it's mainly another motion, such as a turn, a slide or an approach to the slab.", "top_above_the_reactants_eV": {"rev-vdW-DF2": 0.48, "r²SCAN+rVV10": 0.66, "optB88-vdW": 0.53, "RPBE": 0.55, "range": "0.18 eV, 32% of their mean size (0.18 eV without RPBE)"}, "reaction_energy_eV": {"rev-vdW-DF2": -0.51, "r²SCAN+rVV10": -0.57, "optB88-vdW": -0.41, "RPBE": -0.38, "range": "0.19 eV, 41% of their mean size (0.16 eV without RPBE)", "signs": "agree"}, "rates": {"about": "By transition-state theory, at kT/h over the highest in free energy of the top and the two sides, with no tunnelling, diffusion or count of equivalent paths. Where two fragments meet, a constant is per site, and is to be multiplied by both coverages. The adsorbate's atoms vibrate harmonically on a rigid slab, with imaginary modes and those under 50 cm⁻¹ raised to that, which understates the entropy of what is loosely bound.", "°C": [200, 300, 400], "forward": {"rev-vdW-DF2_zero_point_change_to_the_top_eV": -0.02, "rev-vdW-DF2_prefactor_over_the_top_at_300_°C_per_s": "1.3e+12", "log10_rate_constant_per_s": {"rev-vdW-DF2": [7.1, 8.0, 8.6], "r²SCAN+rVV10": [5.2, 6.5, 7.3], "optB88-vdW": [6.6, 7.6, 8.3], "RPBE": [6.4, 7.4, 8.1], "range": [1.9, 1.5, 1.3], "range_without_RPBE": [1.9, 1.5, 1.3]}}, "backward": {"rev-vdW-DF2_zero_point_change_to_the_top_eV": 0.0, "rev-vdW-DF2_prefactor_over_the_top_at_300_°C_per_s": "3.0e+12", "log10_rate_constant_per_s": {"rev-vdW-DF2": [1.9, 3.7, 5.0], "r²SCAN+rVV10": [-0.6, 1.7, 3.3], "optB88-vdW": [2.5, 4.3, 5.5], "RPBE": [2.6, 4.3, 5.5], "range": [3.2, 2.6, 2.2], "range_without_RPBE": [3.1, 2.6, 2.2]}}}, "in_rev-vdW-DF2": {"apart": {"SiCl2CH3*": "Si to 1 Si", "SiClCH3*": "Si to 2 Si", "Cl*": "Cl to 1 Si and 1 Ti"}, "along_the_path": {"before": {"eV_against_the_top_on_the_structures_mesh": -0.03, "parting_Si5–Cl7_Å": 2.3, "bonded": "Si to 1 Si and 1 Ti; Cl to 1 Si"}, "top": {"eV_against_the_top_on_the_structures_mesh": 0.0, "parting_Si5–Cl7_Å": 2.2, "bonded": "Si to 1 Ti"}, "after": {"eV_against_the_top_on_the_structures_mesh": -0.33, "parting_Si5–Cl7_Å": 3.7, "bonded": "Si to 1 Si and 1 Ti; Cl to 1 Si"}}, "at_the_top": {"bonds_to_the_slab_Å": {"Si5–Ti(s)": [2.67]}, "own_bonds_Å": {"C1–H2": 1.1, "C1–H3": 1.1, "C1–H4": 1.1, "C1–Si5": 1.88, "Si5–Cl6": 2.12, "Si5–Cl7": 2.2}, "bader_charge_e": -0.42, "bader_charges_e": {"C1": -0.7, "H2": 0.01, "H3": 0.04, "H4": 0.01, "Si5": 1.68, "Cl6": -0.76, "Cl7": -0.7}, "work_function_eV": {"clean": 4.95, "with_it": 5.25}, "d_band_centre_of_the_bonded_atoms_when_clean_eV": 1.01, "largest_move_of_a_slab_atom_Å": 0.1, "wavenumbers_cm-1": "16i 38 53 101 111 159 165 172 216 264 360 441 670 768 770 1224 1386 1392 2940 3019 3028", "structure_Å": "C1 0.00 0.00 2.59; H2 -0.51 0.94 2.33; H3 0.23 -0.01 3.66; H4 -0.68 -0.84 2.36; Si5 1.62 -0.18 1.64; Cl6 2.51 -1.86 2.58; Cl7 2.72 1.46 2.62; Ti(s) 1.95 -0.09 -1.01"}}, "run_times": ["a search for a fragment's poses with the learned potential PET-MAD (97 atoms): 484 s on 16 vCPUs (AMD EPYC).", "a search for a step's saddles with the learned potential PET-MAD (97 atoms): 920 s on 16 vCPUs (Intel Xeon).", "rev-vdW-DF2 search for a saddle and its ends in our DFT code, with the learned potential PET-MAD choosing the steps, 2 runs (97 atoms): 697 to 1,694 s each on 16 vCPUs (Intel Xeon).", "rev-vdW-DF2 relaxation of a slab in our DFT code (90 atoms): 52 s on 16 vCPUs (Intel Xeon).", "rev-vdW-DF2 single point on a slab in our DFT code, with a search for lower electronic states, 3 runs (90 to 97 atoms): 31 to 941 s each on 16 vCPUs (AMD EPYC, Intel Xeon).", "r²SCAN+rVV10 single point on a slab in our DFT code, with a search for lower electronic states, 2 runs (90 to 97 atoms): 114 to 119 s each on 16 vCPUs (AMD EPYC).", "optB88-vdW single point on a slab in our DFT code, with a search for lower electronic states, 2 runs (90 to 97 atoms): 33 to 81 s each on 16 vCPUs (AMD EPYC).", "RPBE single point on a slab in our DFT code, with a search for lower electronic states, 2 runs (90 to 97 atoms): 44 to 45 s each on 16 vCPUs (AMD EPYC).", "searches for saddles and their ends with a learned potential, and not DFT (97 atoms): 30 s on one shared H100.", "rev-vdW-DF2 force constants of an adsorbate by finite differences in our DFT code, 2 runs (97 atoms): 240 to 814 s each on 16 vCPUs (AMD EPYC, Intel Xeon)."]}